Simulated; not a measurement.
{"formula": "NiCo3Se8", "space_group": "C2/m", "property": "a calculation that gave no result", "of": {"calculation": "a search for hops in a learned potential", "settings": {"ion": "Se", "by": "interstitial"}}, "method": {"name": "a search for hops in a learned potential, for the crystal as relaxed in r²SCAN+rVV10", "program": "UPET 0.3.1, and the DFT code"}, "structure": {"cell": {"a": 10.162, "b": 6.978, "c": 7.87, "beta": 129.92}, "sites": [["Ni", "2a", 0, 0, 0], ["Co", "2b", 0, 0.5, 0], ["Co", "4f", 0.25, 0.25, 0.5], ["Se", "4i", 0.0476, 0, 0.3382], ["Se", "4i", 0.4543, 0, 0.6647], ["Se", "8j", 0.2039, 0.2523, 0.1669]], "relaxed_in": "r²SCAN+rVV10", "starting_structure": "a calculated one from the Alexandria database"}, "ground_state": {"method": "r²SCAN+rVV10", "program": "dft", "energy_above_hull_meV_per_atom": 33, "magnetic_order": "none"}, "notes_on_the_results": {"notes": ["No barrier is given for interstitial Se, since the search in the learned potential failed to reach the saddle of a hop that may decide the barrier, and a second search, in PET-OMat, gave no sound path either. So DFT had no sound path to calculate. The search ran in the learned potential PET-MAD, in a supercell of 48 atoms that repeats every 10.2 Å, with the crystal's lattice held. The interstitial and its saddles were then relaxed again in a cell of 288 atoms (17.8 Å), whose energies are given. The interstitial can rest in several forms. Form A is at (0.53, 0.31, 0.45), with 1 Co at 2.24 Å and 3 Se at 2.32 to 2.68 Å. Form B, which is 0.06 eV higher, is at (0.83, 0.00, 0.06), with 1 Ni at 2.30 Å, 3 Co at 3.29 to 3.79 Å, 3 Se at 2.36 to 2.62 Å and 3 more Se at 2.76 to 3.07 Å. Form C, which is 0.01 eV higher, is at (0.53, 0.18, 0.45), with 1 Co at 2.25 Å and 3 Se at 2.32 to 2.70 Å. Form D, which is 0.22 eV higher, is at (0.22, 0.50, 0.00), with 1 Co at 2.36 Å, 1 Ni at 3.06 Å and 6 Se at 2.51 to 2.75 Å. Energies are counted from the interstitial's lowest form. The interstitial's lowest hops are one from form C to form C, of 1.22 Å along [1 0 −2], with its saddle at 0.26 eV; one from form A to form A, of 1.28 Å in the ac plane, at 0.26 eV; one from form A to form C, of 1.53 Å, at 0.26 eV; one from form B to form D, of 0.89 Å in the ac plane, at 0.38 eV; one from form A to form A, in which 2 atoms move together, by 2.40 and 2.40 Å, at 0.74 eV. Of 40 candidate hops, 29 were followed to a saddle. As the potential relaxes them, without DFT, the hops that it followed to a saddle cross the crystal along b at 0.81 eV, which is at best an upper limit. That figure doesn't count as a value. Halfway along, and roughly relaxed by the potential in the smaller cell, 2 hops whose saddles weren't reached lie at 0.08 eV and 0.17 eV. The search broke down there, so that is no result. The search was then repeated with PET-OMat as the potential. As the potential relaxes them, without DFT, the hops that it followed to a saddle cross the crystal in the (2 0 −1) plane at 0.72 eV, which is at best an upper limit. That figure doesn't count as a value. As the potential relaxes it, a form of the interstitial has equivalent places 0.6 Å apart, which the search counts as one. No saddle was sought for the step between them, so if the path needs that step, the barrier may be higher. Halfway along, and roughly relaxed by the potential in the smaller cell, one hop whose saddle wasn't reached lies at 0.39 eV. The search broke down there, so that is no result. Every barrier, place, length and energy here, but the perfect crystal's, comes from structures that the learned potential relaxed and DFT didn't. Fixed settings of the search for hops, unless a run says otherwise: BFGS relaxes the defect's forms to 0.015 eV/Å or for 150 steps, whichever comes first. Each hop is first relaxed halfway along, in up to 5 of the roomiest ways past the atoms in between. Only hops that may bear on a barrier, and a few more, get a band, by one of those ways. Another way gets one only if its middle lies below that band's top, so a lower way can be missed. A band starts with 5 to 9 images between its ends, and has springs of 1 eV/Å² and the improved tangent. FIRE moves it to 0.3 eV/Å or for 25 steps, and then, with its top image climbing and looser limits for the others, to 0.04 eV/Å or for 80 steps. A band that passes a resting place is split there. A top image that hasn't settled is then moved on its own, by BFGS. A hop is given up if its ends relax to other places, if over 0.12 eV/Å is left on its top image, or if an atom jumps over 2.2 Å between images. In a larger cell BFGS relaxes each form and saddle to 0.01 eV/Å or for 110 steps, with a saddle kept from moving along its unstable mode, or along its band if none is found. It counts as lost there if its fastest atom's distance to one of its 4 nearest neighbours changes by over 0.3 Å. Any band still running 120 minutes into the search is stopped, and so is any relaxation at 180 minutes. Fixed settings of the denser bands in PET-MAD: up to 12 hops that still have no saddle, and may decide the easiest path or the barrier that was asked for, get such bands from two starts, and keep the lower. Those have 7 to 35 images between their ends, whatever number the run has set, and springs of 5 eV/Å². FIRE moves them whole for up to 250 steps, and only then do their top images climb, by BFGS. They are given up 220 minutes into the search, and in this potential the search's other two limits on time are 180 minutes longer than usual. Within one search, any second potential only recalculates the energies, with no atom moved, and its figures aren't given here."]}, "run_times": {"this_calculation": ["The learned potential PET-MAD, relaxations and nudged elastic bands for an interstitial's hops, then single points of the smaller cell in PET-OMat (49 atoms, at least 29 paths, minima and saddles relaxed again with 289 atoms): 38 min on 16 vCPUs (Intel Xeon).", "The learned potential PET-OMat, relaxations and nudged elastic bands for an interstitial's hops, then single points of the smaller cell in PET-MAD (49 atoms, at least 23 paths, minima and saddles relaxed again with 289 atoms): 45 min on 16 vCPUs (AMD EPYC).", "Together these used 22 vCPU-hours."]}}